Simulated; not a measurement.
{"formula": "Ba4Zr3O10", "space_group": "I4/mmm", "property": "pair of antisites", "of": {"defect": "Ba and Zr on each other's sites", "charge": 0}, "method": {"name": "r²SCAN supercell, relaxed in a fixed cell", "program": "dft", "known_error": "It wasn't checked against measurement; in our tests larger cells changed it by up to 0.52 eV, and may change it by more where the two atoms aren't neighbours or leave their sites."}, "notes": ["Two nearby atoms of unlike elements, from among Ba and Zr, were exchanged in a supercell of 136 atoms that repeats every 11.9 Å, and all atoms were relaxed in the fixed cell.", "Only the neutral defect was calculated, though in a crystal with a gap a charged one may cost less.", "An element's sites are numbered in the order in which the structure lists them.", "The remaining notes are on the crystal's structure and ground state.", "The gap in r²SCAN is typically 20 to 30% too narrow, by our tests."], "structure": {"cell": {"a": 4.204, "c": 30.258}, "sites": [["Ba", "4e", 0, 0, 0.2963], ["Ba", "4e", 0, 0, 0.4311], ["Zr", "2a", 0, 0, 0], ["Zr", "4e", 0, 0, 0.1399], ["O", "4c", 0, 0.5, 0], ["O", "4e", 0, 0, 0.0695], ["O", "4e", 0, 0, 0.2089], ["O", "8g", 0, 0.5, 0.139]], "relaxed_in": "r²SCAN", "starting_structure": "a calculated one from the Alexandria database"}, "values": {"energy_to_exchange_two_nearby_atoms_eV": 5.36}, "ground_state": {"method": "r²SCAN", "program": "dft", "energy_above_hull_meV_per_atom": 0, "magnetic_order": "none"}, "notes_on_the_results": {"notes": ["The cheapest pair is Ba1–Zr2 (3.55 Å), whose exchange takes 5.36 eV.", "The mean distance to the atoms that were nearest to each site goes from 2.83 to 2.67 Å with Zr on Ba1's site (5 O, which end at 2.01 to 3.62 Å) and from 2.10 to 2.51 Å with Ba on Zr2's site (6 O, which end at 2.41 to 2.64 Å). Those atoms are each site's nearest before the swap, and needn't be so afterwards. The distances that shorten by 0.4 Å or more, to under 3.6 Å, are 1 O–Zr from 2.87 to 2.01 Å, 2 O–Zr from 2.98 to 2.05 Å, 1 O–Zr from 2.64 to 2.03 Å, 3 Ba–O from 2.98 to 2.50 Å, 1 O–Zr from 2.87 to 2.38 Å, 2 O–O from 3.88 to 3.04 Å and 7 more, which may include new bonds. In all, 1 Zr and 5 O move by 0.6 to 1.6 Å.", "The crystal's gap in r²SCAN is 3.72 eV, and the swap leaves 2.0 electrons in it, about 0.4 eV above the valence band. Further filled levels lie up to about 0.2 eV above the valence band.", "One Ba lies 9.2 Å away, about as far as the supercell reaches, yet its bond to one O, which is 9.1 Å from the defect, goes from 2.97 to 2.85 Å. So the distortion may be that of the defect and its copies together, and a lone one's may differ. A learned potential (PET-OMat) gave DFT its first guess. It also pushed the atoms around this pair to look for other minima, and the lowest that it reached in that way led DFT to the form that counts. Also relaxed: Ba1–Zr2 (3.55 Å) from its first guess, 0.83 eV higher. Further pairs were relaxed only with that potential, which puts Ba1–Zr1 (6.84 Å) higher, though it can misrank them, but can't rule out Ba2–Zr1 (3.63 Å) and Ba2–Zr2 (3.67 Å)."]}, "run_times": {"this_property": ["The learned potential PET-OMat, relaxations of a supercell with an antisite pair (136 atoms, 4 defect positions): 2.5 min on 16 vCPUs (AMD EPYC).", "r²SCAN relaxation in a fixed cell, 3 runs (136 atoms, 6 k-points, 7 steps): 77 s to 1.9 min each on 16 vCPUs (AMD EPYC), summing to 4.7 min.", "r²SCAN single point, 5 runs (136 atoms): from 78 s (9 k-points) to 2.1 min (6 k-points, spin-polarised) on 16 vCPUs (AMD EPYC), summing to 9.1 min.", "r²SCAN single point, 2 runs (17 atoms): 13 s (48 k-points) and 15 s (72 k-points) on 4 vCPUs (AMD EPYC).", "Together these used 4.4 vCPU-hours.", "Its runs, timed or not, include those on the perfect crystal."]}}